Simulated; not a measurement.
{"fragment": "C", "formula": "C", "covered_by": "Cl*, 10 in the cell, or 8.9 a nm²", "face": "Mo(110)", "about": "Part of a network of reactions for the thermal atomic layer deposition of Mo on itself. The slab was cut from the crystal at rev-vdW-DF2's lattice (a = 3.149 Å), and is 6.7 Å thick, with its lowest 50% of atoms held. In rev-vdW-DF2's tests of this slab with Cl, CO and an adatom, a finer k-mesh than the energies' moved an energy of adsorption by up to 0.03 eV (1.5%), a wider cell (where the site was the same) by 0.02 eV (0.8%), and more held layers by 0.02 eV (0.9%), where the percentages are of those energies' mean size. ", "method": "Plane-wave PAW DFT in our DFT code. rev-vdW-DF2 made the structures and vibrations, from starts that learned potentials proposed, and r²SCAN+rVV10, optB88-vdW and RPBE are single points on those structures. optB88-vdW is close kin to rev-vdW-DF2, so their agreement shows little. RPBE has no dispersion, so it binds large fragments too weakly, to the slab and to each other. A star marks what is adsorbed. Energies are electronic, with no zero-point energy unless they say so. PET-MAD ran with D3 dispersion. The slab is Mo64, with its lowest 32 atoms held, in a cell of 1.12 nm² by 22.5 Å, with a dipole correction. Its k-mesh is 2×2 shifted for structures and 3×3 for energies, which are extrapolated from a Gaussian smearing of 0.2 eV. Each energy had a search for lower electronic states. rev-vdW-DF2's also tested for a magnet, and the other methods have spin only where it found one. In a bond or a structure the slab's atoms are marked (s) and the layer's (l), and z is from the slab's highest atom under the layer alone. Atoms count as bonded within 1.22 times the sum of their covalent radii plus 0.1 Å, and hollows of different stacking aren't told apart. Wavenumbers are with the slab held still, so by the reduced mass the stretch of a bond to one of its atoms is too low, by up to about half where that atom is much the lighter. The layer is held still too, so the stretch of a heavy atom's bond to one of its light atoms can be several times too low. The layer's copies are spectators, and whatever the equation names is added to them. Every structure has that same count, which stay whole on the slab but are arranged anew, and its energy is taken against the layer alone, as its own search arranged it, which needn't be the lowest way. What is added can squeeze the spectators into the rest of a small cell, which can cost more than on a wide face at this coverage. Only a metal atom that is added, bare or in a complex, may bond to spectators, and not if one of its ligands is their like. Any other bond to one counts as another species, and so as another step. Whether such a layer would form, or last at a process's temperature, isn't tested here.", "the_layer_alone_in_rev-vdW-DF2": {"copies_by_their_bonds": {"Cl to 3 Mo": 10}}, "known_errors": ["Against 9 binding energies of H, O and small molecules on Ru, Rh and Ir, derived from measurements, the mean absolute error was 0.33 eV (29% of the mean size) in rev-vdW-DF2, 0.49 (43%) in r²SCAN+rVV10, 0.33 (29%) in optB88-vdW and 0.29 (25%) in RPBE. In rev-vdW-DF2, all of them were too strong. RPBE's error is mostly that of NH₃ and two alkanes, which it binds too weakly or not at all. In rev-vdW-DF2, 7 differences between them of over 0.2 eV (0.61 on average) were 25% off, and 100% had the right sign. So rev-vdW-DF2 missed our pass mark (0.2 eV and 25%, with differences under 50% off and 85% right in sign). Trends between faces are barely tested. No measured case had a halogen, a precursor or a large ligand, or was on Mo or a compound.", "That check is of clean faces. Among spectators only two values were checked, water's binding among O on Ru and CO's barrier to burning among O on Rh (with 0.44 of a layer, against the measured 0.5), and the mean absolute error was 0.18 eV (20% of the mean size) in rev-vdW-DF2, 0.33 (37%) in r²SCAN+rVV10, 0.18 (21%) in optB88-vdW and 0.27 (30%) in RPBE. These are too few for a pass.", "A lower arrangement may exist. A fragment that is no step's reactant has seldom had such a start.", "Of 161 random states and tops on covered faces, a search twice as long from another seed found one lower by over 0.1 eV for 29 (18%), by 1.12 eV at most, and only a higher one for 25. It found one for 1 of the 2 that had none.", "In 14 random cases with no spin in the narrower cells, VASP's r²SCAN+rVV10 gave the saddles' heights over their two ends within 0.008 eV of this program's on average (1.0% of their mean size), and 0.04 eV at worst."], "search": "The learned potential PET-MAD relaxed 72 starts, and then 32 changes to the lowest. Some were set aside, as a spectator rose out of contact with the slab (6 starts); it bonded to a spectator (6 starts). Another learned potential relaxed the lowest again. DFT relaxed 4 of the proposed structures.", "reaction": "CH4(g) → C* + 2 H2(g)", "its_energy_eV": {"covered": {"rev-vdW-DF2": 1.17, "r²SCAN+rVV10": 1.3, "optB88-vdW": 1.21, "RPBE": 1.64, "range": "0.47 eV, 35% of their mean size (0.13 eV without RPBE)", "signs": "agree"}, "clean": {"rev-vdW-DF2": 0.87, "r²SCAN+rVV10": 0.94, "optB88-vdW": 0.92, "RPBE": 1.28}}, "rise_from_the_clean_face_eV": {"rev-vdW-DF2": 0.3, "r²SCAN+rVV10": 0.36, "optB88-vdW": 0.29, "RPBE": 0.37, "range": "0.08 eV, 24% of their mean size (0.07 eV without RPBE)", "signs": "agree"}, "in_rev-vdW-DF2": {"bonded": "C to 5 Mo", "bonded_on_the_clean_face": "C to 5 Mo", "bonds_to_the_slab_Å": {"C1–Mo(s)": [1.98, 2.05, 2.05, 2.1, 2.2]}, "bader_charge_e": -1.32, "work_function_eV": {"the_layer_alone": 4.63, "with_it": 4.7}, "wavenumbers_cm-1": "395 642 735", "to_the_nearest_spectators_Å": ["C1–Cl(l) 3.19", "C1–Cl(l) 3.28", "C1–Cl(l) 3.84"], "structure_Å": "C1 0.00 0.00 -0.18; Mo(s) -0.02 -0.17 -2.38; Mo(s) -1.74 1.07 -0.37; Mo(s) -1.05 -1.77 -0.22; Mo(s) 0.99 1.61 0.44; Mo(s) 1.81 -1.06 -0.31; Cl(l) 2.34 0.21 1.97; Cl(l) 0.88 -2.74 1.39; Cl(l) -2.81 1.81 1.71"}, "notes_on_the_results": {"doubts": ["C*, with the layer, moves an atom of the slab by about 0.89 Å, so it doesn't simply lie on the face as that was cut."]}, "run_times": ["a search for a fragment's layers with the learned potential PET-MAD (80 atoms): 1,005 s on 16 vCPUs (AMD EPYC).", "anneals by molecular dynamics, and relaxations with a learned potential, and not DFT (74 atoms): 76 s on one shared H100.", "relaxations with a learned potential, and not DFT, 2 runs (74 to 75 atoms): 2 s each on one shared H100.", "rev-vdW-DF2 relaxation of a slab in our DFT code, 9 runs (74 to 75 atoms): 46 to 226 s each on 16 vCPUs (AMD EPYC, Intel Xeon).", "rev-vdW-DF2 single point on a slab in our DFT code, with a search for lower electronic states, 3 runs (74 to 75 atoms): 24 to 336 s each on 16 vCPUs (AMD EPYC).", "a search for a fragment's poses with the learned potential PET-MAD (65 atoms): 50 s on 16 vCPUs (AMD EPYC).", "a search for a fragment's poses among spectators with the learned potential PET-MAD (75 atoms): 396 s on 16 vCPUs (Intel Xeon).", "r²SCAN+rVV10 single point on a slab in our DFT code, with a search for lower electronic states, 2 runs (74 to 75 atoms): 142 to 167 s each on 16 vCPUs (AMD EPYC).", "optB88-vdW single point on a slab in our DFT code, with a search for lower electronic states, 2 runs (74 to 75 atoms): 40 to 138 s each on 16 vCPUs (AMD EPYC, Intel Xeon).", "RPBE single point on a slab in our DFT code, with a search for lower electronic states, 2 runs (74 to 75 atoms): 28 to 58 s each on 16 vCPUs (AMD EPYC).", "rev-vdW-DF2 force constants of an adsorbate by finite differences in our DFT code (75 atoms): 108 s on 16 vCPUs (AMD EPYC)."]}